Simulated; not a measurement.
{"formula": "CaRhPtGa2", "space_group": "P4/nmm", "property": "orbital make-up of the electronic states", "method": {"name": "r²SCAN, with Löwdin's projections of the states", "program": "our DFT code", "known_error": "In our tests on 61 crystals, our DFT code and VASP agreed within 0.05 eV on a centre and 1 point on a share nine times in ten, but another choice of orbitals often changes a share by 10 to 60% of itself, and typically moves a centre by 0.1 eV, or by 0.3 for an early metal's d and 0.7 for a metal's p."}, "notes": ["Our DFT code projects the states on free atoms' orbitals, made orthogonal by Löwdin's method, and our own script averages over energy, so counts and shares are approximate.", "A shell's centre is the mean energy of the middle 80% of its filled states, over all its element's atoms, and its marks are the means around their 10% and 90% points. Its count includes its share of the bonds, so a formally empty shell has one too.", "Energies are from the Fermi level, and states are counted down to −12 eV, or −17 for Ga 4s and Ga 4p. A shell may have gaps between its marks, so its centre is a mean and needn't be a level. Weight in a distant band can pull a mark far out, and the centre too.", "Densities of states are of both spins, and are converged to about 5%, except beside narrow peaks and in dips. Those at the Fermi level are averaged over about 0.1 eV, so beside a steep edge they take in its tail.", "The rest of the states lies in shells that aren't named, such as most elements' outer s, or in no orbital, as between the atoms. Most metals' empty p shells aren't projected on, so their neighbours' counts and shares take in part of that weight.", "The empty d shell of Ca is projected on for the shares, and not for the counts.", "The d shell of Ca is wide enough to take in part of the neighbours' states, so its weight at the Fermi level can be too high.", "These states are calculated without spin–orbit coupling, which would split Pt 5d."], "values": {"filled_shells": {"Rh 4d": {"electrons_per_atom": 8.5, "centre_eV": -2.27, "lower_mark_eV": -4.1, "upper_mark_eV": -1.1}, "Pt 5d": {"electrons_per_atom": 9.1, "centre_eV": -3.67, "lower_mark_eV": -5.2, "upper_mark_eV": -2.3}, "Ga 4s": {"electrons_per_atom": 1.3, "centre_eV": -6.77, "lower_mark_eV": -9.0, "upper_mark_eV": -1.8}, "Ga 4p": {"electrons_per_atom": 2.2, "centre_eV": -3.26, "lower_mark_eV": -6.5, "upper_mark_eV": -0.6}}, "states_at_the_fermi_level_per_eV_per_atom": 0.37, "mean_states_per_eV_per_atom_in_ranges_from_the_fermi_level": {"−1.5 to 0 eV": 0.53, "−0.3 to 0 eV": 0.39, "0 to 0.3 eV": 0.37, "0 to 1.5 eV": 0.4}, "shares_at_the_fermi_level_percent": {"Ga 4p": 42, "Rh 4d": 16, "Pt 5d": 13, "Ca 3d": 13, "Ga 4s": 7, "the rest": 10}, "states_at_the_fermi_level_per_eV_per_atom_of_its_element": {"Ca 3d": 0.23, "Rh 4d": 0.3, "Pt 5d": 0.23, "Ga 4s": 0.063, "Ga 4p": 0.39}}, "structure": {"origin_choice": 2, "cell": {"a": 4.29, "c": 10.025}, "sites": [["Ca", "2c", 0.25, 0.25, 0.2353], ["Rh", "2a", 0.75, 0.25, 0], ["Pt", "2c", 0.25, 0.25, 0.6324], ["Ga", "2b", 0.75, 0.25, 0.5], ["Ga", "2c", 0.25, 0.25, 0.8809]], "relaxed_in": "r²SCAN", "starting_structure": "a calculated one from the Open Quantum Materials Database"}, "ground_state": {"method": "r²SCAN", "program": "our DFT code", "energy_above_hull_meV_per_atom": 0, "magnetic_order": "none"}, "notes_on_the_results": {"notes": ["Within 1.5 eV of the Fermi level the density of states, per eV and atom and averaged over about 0.1 eV, is highest (1.16) at the lower end of that range. Within 1.5 eV of the Fermi level it is lowest (0.30) at +0.45 eV."]}, "run_times": {"this_property": ["Our DFT code, r²SCAN single point with density of states, 2 runs (10 atoms, 256 k-points, 1,575-point k-mesh for the density of states): 13 to 18 s each on 16 vCPUs (AMD EPYC).", "Of these, the runs added for the analysis of the shells (methods run: r²SCAN) used 4.8 vCPU-minutes.", "Of these, the runs added for the analysis of the Fermi level (methods run: r²SCAN) used 3.5 vCPU-minutes.", "A calculation may also rest on runs that weren't added for it."]}}